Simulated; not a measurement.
{"formula": "La2Ti3O9", "space_group": "P2_1", "property": "relaxed structure and formation energy", "method": {"name": "r²SCAN", "program": "dft", "known_error": "On oxides and halides in our tests, it missed measured formation enthalpies by 0.07 eV per atom and volumes by 1% on average. Its competing phases and elements may have used any of our builds. Put on one zero, their energies agreed within 0.13 meV per atom in nine of ten, but about one magnetic run in fifty ended in another state."}, "notes": ["DFT took every step of the relaxation. No distortion of lower symmetry was looked for, except any that an order of spins or orbitals brings, so the crystal may be unstable against one.", "The hull is built from a list of measured and predicted phases of these elements, in the same method. Most of those were relaxed by a learned potential and then loosely by DFT, which in a few left the potential's cell as it was.", "In our tests the cohesive energies of 22 transition metals missed by 0.4 eV per atom on average, and a compound carries its elements' errors in proportion.", "A label such as La1 counts that element's sites, in the structure's order.", "The formation energy is relative to double hcp La, ω-Ti (lower in r²SCAN than its usual form) and O₂ molecules.", "In a wide-gap oxide of Ti, V, Nb, Ta, Mo or W, the gap in r²SCAN is typically 0 to 15% below the measured edge of absorption, by our tests."], "caution": "Some of these results are doubtful; see the notes after them.", "values": {"formation_energy_eV_per_atom": -3.486, "energy_above_hull_meV_per_atom": 90, "cohesive_energy_eV_per_atom": 6.88, "band_gap_eV": 3.21, "gap_is_direct": true, "least_direct_gap_eV": 3.21, "density_g_per_cm3": 4.75, "volume_Å3_per_atom": 14.11, "magnetic_order": "none", "dimensions_of_bonding": 3, "is_polar": true, "nearest_neighbours_Å": {"Ti–O": 1.75, "La–O": 2.34}, "neighbours": {"La1": "7 O at 2.34 to 2.73 Å [2 more O at 3.31 to 3.36 Å]", "La2": "8 O (6 at 2.42 to 2.55 and 2 at 2.86 to 2.88 Å)", "Ti1 and Ti3": "4 O at 1.75 to 1.90 Å [TiO₄ tetrahedron, angles 95 to 119°]", "Ti2": "6 O at 1.84 to 2.08 Å [TiO₆ octahedron, uneven bonds, angles 80 to 102°]", "O1": "1 Ti at 1.75 Å and 2 La at 2.42 and 2.86 Å", "O2 and O3": "1 Ti at 1.80 to 1.82 Å and 3 La at 2.42 to 2.73 Å", "O4 and O7": "1 Ti at 1.78 to 1.81 Å and 2 La at 2.34 to 2.55 Å", "O5": "3 Ti (1 at 1.90, 1 at 1.97 and 1 at 2.00 Å)", "O6": "2 Ti at 1.84 and 2.03 Å (99° apart) and 1 La at 2.47 Å", "O8": "2 Ti at 1.88 and 1.90 Å (115° apart) and 1 La at 2.88 Å", "O9": "2 Ti at 1.80 and 2.08 Å (114° apart) and 1 La at 2.55 Å"}, "shortest_distances_of_other_pairs_Å": {"Ti–Ti": 2.93, "La–Ti": 3.35}, "lowest_mixture_of_other_formulas": [{"formula": "La2Ti4O11", "space_group": "C2/c", "share_of_atoms": 0.607, "formation_energy_eV_per_atom": -3.536, "structure_is_by_analogy": true}, {"formula": "La2Ti2O7", "space_group": "P2_1", "share_of_atoms": 0.393, "formation_energy_eV_per_atom": -3.639, "structure_is_from": "the Materials Project"}], "energy_above_that_mixture_meV_per_atom": 90}, "structure": {"cell": {"a": 8.483, "b": 5.816, "c": 8.754, "beta": 113.82}, "sites": [["La", "2a", 0.2023, 0, 0.0853], ["La", "2a", 0.1789, 0.5117, 0.7419], ["Ti", "2a", 0.0987, 0.4644, 0.3054], ["Ti", "2a", 0.4956, 0.7333, 0.4771], ["Ti", "2a", 0.5263, 0.4358, 0.1853], ["O", "2a", 0.0264, 0.3774, 0.458], ["O", "2a", -0.0048, 0.7453, 0.8542], ["O", "2a", -0.0085, 0.2241, 0.8067], ["O", "2a", 0.3126, 0.3708, 0.031], ["O", "2a", 0.3422, 0.4634, 0.3786], ["O", "2a", 0.3467, 0.9757, 0.3924], ["O", "2a", 0.3276, 0.8672, 0.9081], ["O", "2a", 0.4347, 0.2207, 0.7036], ["O", "2a", 0.4074, 0.704, 0.6656]], "relaxed_in": "r²SCAN", "before_relaxation": {"source": "a calculated one from the Materials Project", "space_group": "P2_1", "cell": {"a": 8.028, "b": 6.053, "c": 8.764, "beta": 110.76}, "sites": [["La", "2a", 0.1944, 0, 0.1075], ["La", "2a", 0.2119, 0.4991, 0.7479], ["Ti", "2a", 0.0758, 0.5003, 0.3124], ["Ti", "2a", 0.4851, 0.7712, 0.493], ["Ti", "2a", 0.4917, 0.5003, 0.1707], ["O", "2a", 0.0002, 0.5039, 0.478], ["O", "2a", 0.0017, 0.7551, 0.8166], ["O", "2a", 0.0043, 0.2421, 0.8206], ["O", "2a", 0.265, 0.5043, 0.0358], ["O", "2a", 0.3287, 0.5029, 0.4146], ["O", "2a", 0.3296, 0.9925, 0.4178], ["O", "2a", 0.3689, 0.9996, 0.9482], ["O", "2a", 0.4604, 0.2649, 0.7105], ["O", "2a", 0.4663, 0.7341, 0.7121]]}}, "notes_on_the_results": {"notes": ["The crystal's relaxation moved far from the starting structure.", "Through its 7 O, La1 shares edges with 5 La and 1 Ti, and corners with 6 Ti. Through its 8 O, La2 shares edges with 3 La and 2 Ti, and corners with 2 La and 6 Ti. Through its 4 O, Ti1 shares edges with 2 La, and corners with 4 La and 2 Ti (Ti–O–Ti 125 to 127°). Through its 6 O, Ti2 shares edges with 2 Ti, and corners with 4 La and 4 Ti (Ti–O–Ti 114 to 127°). Through its 4 O, Ti3 shares an edge with 1 La, and corners with 4 La and 2 Ti (Ti–O–Ti 114 to 115°).", "Started from a learned potential's guess instead, DFT ends with 28 of the 28 atoms over 0.15 Å from the places that are given, by up to 0.98 Å for O, in a cell that is strained by up to 7%. That is 193 meV higher for all 28 atoms together.", "Another structure of this formula, one from the Materials Project in space group C2, lies 60 meV per atom below the crystal. That structure has a formation energy of −3.546 eV per atom and 12.5 Å³ per atom, and is listed with 28 atoms in its primitive cell. On its own mesh of k-points, that structure's gap is 2.5 eV in r²SCAN.", "No moments survive from a start with parallel spins.", "The band gap is direct, at Γ. The valence bands are as high at the zone-boundary point k = (0.5, 0, 0), to within 0.01 eV. Here k is in the reciprocal axes of the conventional cell."]}, "run_times": {"relaxation_and_ground_state": ["The learned potential PET-MAD, first guess at the structure, which DFT may not use (28 atoms): 25 s on 4 vCPUs (AMD EPYC).", "r²SCAN single point, 4 runs (28 atoms): from 11 s (24 k-points, spin-polarised) to 21 s (96 k-points) on 16 vCPUs (AMD EPYC), summing to 63 s.", "r²SCAN relaxation, 3 runs (28 atoms): from 22 s (18 k-points, 7 steps) to 31 s (24 k-points, 11 steps) on 16 vCPUs (AMD EPYC), summing to 78 s.", "r²SCAN single point with band energies, 2 runs (28 atoms, 24 k-points): 20 s (bands at 32 k-points) and 26 s (bands at 71 k-points) on 16 vCPUs (AMD EPYC).", "Together these used 52 vCPU-minutes."]}}